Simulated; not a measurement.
{"formula": "ScNbRu2", "space_group": "P4/mmm", "property": "electric field gradients and quadrupole couplings", "method": {"name": "r²SCAN", "program": "dft", "known_error": "In our tests on 74 crystals, 83 quadrupole couplings of various elements lay typically 10% from the measured ones, and within 25% four times in five, though small ones can be far off."}, "notes": ["The gradients are for atoms at rest. Vzz is the tensor's principal value of largest size. A coupling is the size of eQVzz/h, for the isotope's tabulated quadrupole moment Q (Stone, IAEA, INDC(NDS)-0833, 2021)."], "caution": "Some of these results are doubtful; see the notes after them.", "structure": {"cell": {"a": 4.487, "c": 3.165}, "sites": [["Sc", "1a", 0, 0, 0], ["Nb", "1c", 0.5, 0.5, 0], ["Ru", "2e", 0, 0.5, 0.5]], "relaxed_in": "r²SCAN", "starting_structure": "a calculated one from the Open Quantum Materials Database"}, "values": {"sites": {"Sc": {"Vzz_1e21_V_per_m2": 0.73, "asymmetry": 0.0, "isotope": "45Sc", "quadrupole_coupling_size_MHz": 3.91, "highest_NQR_line_MHz": 0.837}, "Nb": {"Vzz_1e21_V_per_m2": -1.79, "asymmetry": 0.0, "Vzz_axis": "along c", "isotope": "93Nb", "quadrupole_coupling_size_MHz": 13.9, "highest_NQR_line_MHz": 2.31}, "Ru": {"Vzz_1e21_V_per_m2": 0.94, "asymmetry": 0.16, "isotope": "101Ru", "quadrupole_coupling_size_MHz": 10.4, "highest_NQR_line_MHz": 3.11}}}, "ground_state": {"method": "r²SCAN", "program": "dft", "energy_above_hull_meV_per_atom": 25, "magnetic_order": "none"}, "notes_on_the_results": {"notes": ["By Löwdin's projections, Nb's d orbitals hold 4.10 electrons, and dxy + dx²−y² − (dxz + dyz)/2 − dz² is −0.05, with z along the axis of Vzz. These counts move charge from anions to cations, so they compare only between sites with like neighbours, and to about 0.03 electron. A positive imbalance makes Vzz more positive, but uneven p orbitals, which aren't counted, often outweigh it.", "At Sc and Ru, a coarser mesh of k-points may change the gradient by up to a quarter, or by 0.04 × 10²¹ V/m² where it is small.", "The remaining notes are on the crystal's structure and ground state.", "The crystal lies 25 meV per atom above another structure of this formula, one from the Materials Project in space group Fm-3m."]}, "run_times": {"this_property": ["r²SCAN single point with electric field gradients (4 atoms, 15,876 k-points): 13 s on 16 vCPUs (AMD EPYC).", "r²SCAN single point with electric field gradients (4 atoms, 5,832 k-points): 23 s on 4 vCPUs (AMD EPYC).", "r²SCAN single point (4 atoms, 3,328 k-points): 24 s on 4 vCPUs (AMD EPYC).", "Together these used 6.6 vCPU-minutes."]}}